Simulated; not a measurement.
{"formula": "NaCl", "space_group": "Fm-3m", "property": "sound speeds, the Debye temperature, and rough estimates of the thermal conductivity", "method": {"name": "Christoffel's equation for sound, starting from the crystal as relaxed in r²SCAN+D3", "program": "dft", "run_in": "r²SCAN+D3", "by_quantity": ["Debye temperature, longitudinal speed of sound, transverse speed of sound: r²SCAN+D3, from the elastic constants"], "in_general": "The elastic constants, from strained cells in the ground state's own method, give the speeds and the Debye temperature. Cahill's model gives the conductivity of a glass, and Slack's formula a rough one for the crystal, with no scattering calculated and the anharmonicity guessed from Poisson's ratio. In our test on 51 measured crystals, with r²SCAN's elastic constants, Slack's was typically off by a factor of 2.6, either way. The ground state's own program gives the stresses. Our own scripts fit the elastic constants to them, and apply the published formulas."}, "structure": {"cell": {"a": 5.555}, "sites": [["Na", "4a", 0, 0, 0], ["Cl", "4b", 0.5, 0.5, 0.5]], "relaxed_in": "r²SCAN+D3", "starting_structure": "a measured one from the Crystallography Open Database"}, "values": {"longitudinal_sound_speed_of_a_polycrystal_in_km/s": 4.89, "shear_sound_speed_of_a_polycrystal_in_km/s": 2.85, "Debye_mean_of_the_sound_speeds_in_km/s": 3.12, "highest_sound_speed_in_any_direction_in_km/s": 5.42, "lowest_sound_speed_in_any_direction_in_km/s": 2.48, "acoustic_impedance_of_a_polycrystal_in_MRayl": 11.1, "Debye_temperature_from_the_elastic_constants_in_K": 335, "least_lattice_thermal_conductivity_at_300_K_by_Cahill's_model_in_W/(m_K)": 0.71, "lattice_thermal_conductivity_at_300_K_by_Slack's_formula_in_W/(m_K)": 9.5}, "notes_on_the_results": {"notes": ["Sound, from the elastic constants by the DFT code's r²SCAN+D3: in a polycrystal 4.89 km/s lengthwise and 2.85 in shear, from a bulk modulus of 29.7 GPa, a shear modulus of 18.4 GPa and a density of 2.26 g/cm³. Its acoustic impedance is 11.1 MRayl.", "The three waves' speeds in km/s are 5.42, 2.48 and 2.48 along a. Over all directions they range from 2.48 to 5.42.", "Debye temperature: 335 K, from a mean speed of 3.12 km/s, which is over the single crystal's directions and weights the slowest waves most.", "Cahill's model gives 0.71 W/(m K) at 300 K for the conductivity that its lattice would have as a glass, which is roughly the least that it could have.", "Slack's formula gives 9.5 W/(m K) at 300 K, for 2 atoms in the primitive cell and a Grüneisen parameter of 1.47, which is only guessed from Poisson's ratio, 0.24. No scattering of phonons was calculated."]}, "run_times": {"this_calculation": ["r²SCAN+D3 relaxation in a fixed cell for the elastic constants, 2 runs (2 atoms, 432 k-points, 1 step): 2 to 3 s each on 4 vCPUs (Intel Xeon)."]}}